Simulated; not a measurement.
{"material": "β-Al₁.₅In₀.₅O₃/β-Al₁.₅In₀.₂₅Ga₀.₂₅O₃ on β-Ga₂O₃(001)", "family": "junctions of β-Ga₂O₃'s alloys", "design": {"substrate": "beta-Ga2O3", "face": "001", "first": "beta-Al1.5In0.5O3", "second": "beta-Al1.5In0.25Ga0.25O3"}, "junction": "β-Al₁.₅In₀.₅O₃/β-Al₁.₅In₀.₂₅Ga₀.₂₅O₃ on β-Ga₂O₃(001)", "structure": "β-gallia", "substrate": "β-Ga₂O₃", "face": "(001)", "method": {"program": "dft", "version": "0.2.0 for most permittivities and relaxations of superlattices", "settings": "PAW at 520 eV. Each layer is relaxed in r²SCAN as a strained bulk crystal. Its band edges are those of a dielectric-dependent hybrid, which is PBE0 with its share of exact exchange set once to the inverse of the layer's electronic permittivity in r²SCAN. r²SCAN adds the shifts from a finer k-mesh and from spin–orbit coupling. The potentials at the atoms of an r²SCAN superlattice line up the two layers, whose middles are held while the interfaces relax, and the barriers are the mean of its two interfaces'."}, "check_against_measurements": {"summary": "The barrier for electrons was compared with 10 measured junctions of β-(Al,Ga)₂O₃ on β-Ga₂O₃ (Bhuiyan et al., 2020, 2021 and 2023; Wakabayashi et al., 2018), each a valence offset from photoemission plus measured gaps, with up to 52% Al, which was rounded to eighths. Its mean error was 0.07 eV in a value and 0.12 eV in a change between two junctions, but nine of the ten come from one laboratory and are uncertain by 0.15 to 0.2 eV, and four are on (100), which isn't offered here since its calculated value depends by up to 0.2 eV on where the alloy's cell is cut. The barrier for holes, on which the type of alignment rests, failed its check, and the face's effect, alloys with In or more Al, other substrates and the gaps are unchecked.", "properties": {"barrier for electrons": {"bar": "met", "least_change_taken_as_resolved": "0.2 eV"}}, "failed": {"barrier for holes": "an error in a change of 0.133 eV, against a bar of 0.06 and 0.125 for predicting no change"}}, "warnings": "An alloy is one small ordered cell, the interfaces are undoped, and the atoms don't vibrate. Whether a layer could be grown, or would relax its strain, separate or take another structure, is untested.", "definitions": "The barrier for electrons is the second layer's conduction edge less the first's, and that for holes is the first's valence edge less the second's. Of the four methods, the last is the result, and the only one that the check against measurements speaks of. The substrate only sets the lattice in the plane. Strain is positive under tension, against a lattice that in an alloy is interpolated linearly between calculated ones.", "barriers_from_the_first_layer_into_the_second_eV": {"r²SCAN": {"electrons": 0.015, "holes": 0.054}, "HSE06": {"electrons": 0.04, "holes": 0.054}, "dielectric-dependent hybrid": {"electrons": 0.046, "holes": 0.057}, "that hybrid with spin–orbit coupling": {"electrons": 0.046, "holes": 0.057}}, "calculated_alignment": "between straddling and staggered, as one barrier is under 0.1 eV", "layers": [{"material": "β-Al₁.₅In₀.₅O₃", "is_an_ordered_model_of_an_alloy": true, "strains_along_the_cell_vectors_in_the_plane_percent": [-0.24, 0.13], "principal_strains_in_the_plane_percent": [-0.24, 0.13], "strain_along_the_growth_percent": 0.71, "mean_bonds_A": {"In–O": 2.14, "Al–O": 1.969, "Al–O in tetrahedra": 1.774}, "electronic_permittivity_r2scan": 3.22, "share_of_exact_exchange": 0.311, "orbitals_of_the_edges_r2scan": {"valence": {"O 2p": 0.969, "Al 3p": 0.02}, "conduction": {"O 2s": 0.283, "O 2p": 0.092, "In 5s": 0.323, "In 5p": 0.02, "Al 3s": 0.275, "Al 3p": 0.008}}, "gap_eV": {"r²SCAN": 3.691, "HSE06": 4.75, "dielectric-dependent hybrid": 6.106, "that hybrid with spin–orbit coupling": 6.107}, "structure_before_relaxing_A": {"symbols": ["O", "O", "O", "O", "O", "O", "O", "O", "O", "O", "O", "O", "In", "Al", "In", "Al", "Al", "Al", "Al", "Al"], "cell": [[12.254, 0.0, 0.0], [0.0, 3.039, 0.0], [-1.300396, 0.0, 5.625467]], "positions": [[1.878866, 0.0, 0.618801], [8.005866, 1.5195, 0.618801], [5.743782, 0.0, 1.445745], [11.870782, 1.5195, 1.445745], [9.565785, 0.0, 2.458329], [3.438785, 1.5195, 2.458329], [1.387819, 0.0, 3.167138], [7.514819, 1.5195, 3.167138], [5.209822, 0.0, 4.179722], [-0.917178, 1.5195, 4.179722], [9.074737, 0.0, 5.006666], [2.947737, 1.5195, 5.006666], [7.679316, 0.0, 1.766397], [1.552316, 1.5195, 1.766397], [3.274288, 0.0, 3.859071], [9.401288, 1.5195, 3.859071], [10.884559, 0.0, 1.153221], [4.757559, 1.5195, 1.153221], [0.069045, 0.0, 4.472247], [6.196045, 1.5195, 4.472247]]}, "structure_after_relaxing_A": {"symbols": ["O", "O", "O", "O", "O", "O", "O", "O", "O", "O", "O", "O", "In", "Al", "In", "Al", "Al", "Al", "Al", "Al"], "cell": [[12.254, 0.0, 0.0], [0.0, 3.039, 0.0], [-1.246663, 0.0, 5.663421]], "positions": [[1.683482, 0.0, 0.548775], [8.047202, 1.5195, 0.525741], [5.556255, 0.0, 1.445821], [11.84022, 1.5195, 1.429477], [9.773254, 0.0, 2.567718], [3.308078, 1.5195, 2.236022], [1.234083, 0.0, 3.095703], [7.699259, 1.5195, 3.427398], [5.451082, 0.0, 4.217599], [-0.832883, 1.5195, 4.233943], [9.323855, 0.0, 5.114646], [2.960135, 1.5195, 5.13768], [7.696657, 0.0, 1.880711], [1.418769, 1.5195, 1.678308], [3.31068, 0.0, 3.78271], [9.588568, 1.5195, 3.985113], [10.962471, 0.0, 1.193935], [4.691113, 1.5195, 1.126756], [0.044866, 0.0, 4.469486], [6.316225, 1.5195, 4.536665]]}}, {"material": "β-Al₁.₅In₀.₂₅Ga₀.₂₅O₃", "is_an_ordered_model_of_an_alloy": true, "strains_along_the_cell_vectors_in_the_plane_percent": [1.26, 1.67], "principal_strains_in_the_plane_percent": [1.26, 1.67], "strain_along_the_growth_percent": -0.44, "mean_bonds_A": {"In–O": 2.14, "Al–O": 1.965, "Al–O in tetrahedra": 1.787, "Ga–O in tetrahedra": 1.836}, "electronic_permittivity_r2scan": 3.22, "share_of_exact_exchange": 0.311, "orbitals_of_the_edges_r2scan": {"valence": {"O 2p": 0.978, "Al 3p": 0.014}, "conduction": {"O 2s": 0.275, "O 2p": 0.114, "In 5s": 0.211, "Al 3s": 0.206, "Al 3p": 0.02, "Ga 4s": 0.166}}, "gap_eV": {"r²SCAN": 3.761, "HSE06": 4.844, "dielectric-dependent hybrid": 6.209, "that hybrid with spin–orbit coupling": 6.21}, "structure_before_relaxing_A": {"symbols": ["O", "O", "O", "O", "O", "O", "O", "O", "O", "O", "O", "O", "In", "Al", "Al", "Al", "Al", "Al", "Al", "Ga"], "cell": [[12.254, 0.0, 0.0], [0.0, 3.039, 0.0], [-1.323737, 0.0, 5.512489]], "positions": [[1.876299, 0.0, 0.606374], [8.003299, 1.5195, 0.606374], [5.737784, 0.0, 1.41671], [11.864784, 1.5195, 1.41671], [9.555585, 0.0, 2.408958], [3.428585, 1.5195, 2.408958], [1.374678, 0.0, 3.103531], [7.501678, 1.5195, 3.103531], [5.19248, 0.0, 4.095779], [-0.93452, 1.5195, 4.095779], [9.053964, 0.0, 4.906115], [2.926964, 1.5195, 4.906115], [7.671987, 0.0, 1.730922], [1.544987, 1.5195, 1.730922], [3.258277, 0.0, 3.781567], [9.385277, 1.5195, 3.781567], [10.879774, 0.0, 1.13006], [4.752774, 1.5195, 1.13006], [0.050489, 0.0, 4.382429], [6.177489, 1.5195, 4.382429]]}, "structure_after_relaxing_A": {"symbols": ["O", "O", "O", "O", "O", "O", "O", "O", "O", "O", "O", "O", "In", "Al", "Al", "Al", "Al", "Al", "Al", "Ga"], "cell": [[12.254, 0.0, 0.0], [0.0, 3.039, 0.0], [-1.327297, 0.0, 5.536211]], "positions": [[1.778498, -0.0, 0.619462], [8.036559, 1.5195, 0.446779], [5.494121, -0.0, 1.317706], [11.905941, 1.5195, 1.469155], [9.747141, 0.0, 2.512076], [3.322596, 1.5195, 2.342003], [1.352571, -0.0, 3.151841], [7.608629, 1.5195, 3.296823], [5.054987, -0.0, 3.994982], [-0.833032, 1.5195, 4.171937], [9.298006, 0.0, 5.017751], [2.930978, 1.5195, 4.856803], [7.639269, -0.0, 1.774129], [1.495725, 1.5195, 1.746437], [3.176817, -0.0, 3.73032], [9.554209, 1.5195, 3.902682], [11.007252, 0.0, 1.213133], [4.597473, 1.5195, 1.055332], [0.055614, 0.0, 4.427047], [6.043674, 1.5195, 4.31571]]}}], "superlattice": {"thicknesses_A": {"β-Al₁.₅In₀.₂₅Ga₀.₂₅O₃": 13.8, "β-Al₁.₅In₀.₅O₃": 14.2}, "atoms_held": [1, 4, 7, 10, 13, 16, 19, 21, 23, 25, 26, 28, 31, 34, 37, 39, 41, 44, 46, 48, 51, 53, 54, 56, 58, 60, 63, 66, 69, 72, 75, 78, 80, 82, 85, 88, 91, 93, 95, 98], "structure_before_relaxing_A": {"symbols": ["O", "O", "O", "O", "O", "O", "O", "O", "O", "O", "O", "O", "O", "O", "O", "O", "O", "O", "O", "O", "O", "O", "O", "O", "O", "O", "O", "O", "O", "O", "In", "In", "In", "Al", "Al", "Al", "Al", "Al", "Al", "Al", "Al", "Al", "Al", "Al", "Al", "Al", "Al", "Al", "Ga", "Ga", "O", "O", "O", "O", "O", "O", "O", "O", "O", "O", "O", "O", "O", "O", "O", "O", "O", "O", "O", "O", "O", "O", "O", "O", "O", "O", "O", "O", "O", "O", "In", "In", "Al", "Al", "In", "In", "In", "Al", "Al", "Al", "Al", "Al", "Al", "Al", "Al", "Al", "Al", "Al", "Al", "Al"], "cell": [[12.254, 0.0, 0.0], [0.0, 3.039, 0.0], [5.8191, 0.0, 27.99908]], "positions": [[1.778498, 0.0, 0.619462], [12.705201, 0.0, 6.155673], [11.377904, 0.0, 11.691884], [8.036559, 1.5195, 0.446779], [6.709262, 1.5195, 5.98299], [5.381965, 1.5195, 11.519201], [5.494121, 0.0, 1.317706], [4.166824, 0.0, 6.853917], [2.839527, 0.0, 12.390128], [11.905941, 1.5195, 1.469155], [10.578644, 1.5195, 7.005366], [9.251347, 1.5195, 12.541577], [9.747141, 0.0, 2.512076], [8.419844, 0.0, 8.048287], [7.092547, 0.0, 13.584498], [3.322596, 1.5195, 2.342003], [1.995299, 1.5195, 7.878214], [12.922002, 1.5195, 13.414425], [1.352571, 0.0, 3.151841], [12.279274, 0.0, 8.688052], [7.608629, 1.5195, 3.296823], [6.281332, 1.5195, 8.833034], [5.054987, 0.0, 3.994982], [3.72769, 0.0, 9.531193], [11.420968, 1.5195, 4.171937], [10.093671, 1.5195, 9.708148], [9.298006, 0.0, 5.017751], [7.970709, 0.0, 10.553962], [2.930978, 1.5195, 4.856803], [13.857681, 1.5195, 10.393014], [7.639269, 0.0, 1.774129], [6.311972, 0.0, 7.31034], [4.984675, 0.0, 12.846551], [1.495725, 1.5195, 1.746437], [12.422428, 1.5195, 7.282648], [11.095131, 1.5195, 12.818859], [3.176817, 0.0, 3.73032], [14.10352, 0.0, 9.266531], [9.554209, 1.5195, 3.902682], [8.226912, 1.5195, 9.438893], [11.007252, 0.0, 1.213133], [9.679955, 0.0, 6.749344], [8.352658, 0.0, 12.285555], [4.597473, 1.5195, 1.055332], [3.270176, 1.5195, 6.591543], [14.196879, 1.5195, 12.127754], [12.309614, 0.0, 4.427047], [10.982317, 0.0, 9.963258], [6.043674, 1.5195, 4.31571], [4.716377, 1.5195, 9.851921], [9.995908, 0.0, 17.221013], [8.749245, 0.0, 22.884434], [4.105628, 1.5195, 17.197979], [15.112965, 1.5195, 22.8614], [13.868681, 0.0, 18.118059], [12.622018, 0.0, 23.78148], [7.898646, 1.5195, 18.101715], [6.651983, 1.5195, 23.765136], [5.83168, 0.0, 19.239956], [16.839017, 0.0, 24.903377], [11.620504, 1.5195, 18.90826], [10.373841, 1.5195, 24.571681], [10.793172, 0.0, 14.10452], [9.546509, 0.0, 19.767941], [8.299846, 0.0, 25.431362], [5.004348, 1.5195, 14.436215], [16.011685, 1.5195, 20.099636], [14.765022, 1.5195, 25.763057], [15.010171, 0.0, 15.226416], [13.763508, 0.0, 20.889837], [12.516845, 0.0, 26.553258], [8.726206, 1.5195, 15.24276], [7.479543, 1.5195, 20.906181], [6.23288, 1.5195, 26.569602], [6.628944, 0.0, 16.123463], [5.382281, 0.0, 21.786884], [16.389618, 0.0, 27.450305], [12.519224, 1.5195, 16.146497], [11.272561, 1.5195, 21.809918], [10.025898, 1.5195, 27.473339], [16.009083, 0.0, 18.552949], [14.76242, 0.0, 24.21637], [9.731195, 1.5195, 18.350546], [8.484532, 1.5195, 24.013967], [12.869769, 0.0, 14.791527], [11.623106, 0.0, 20.454948], [10.376443, 0.0, 26.118369], [6.893657, 1.5195, 14.99393], [5.646994, 1.5195, 20.657351], [16.654331, 1.5195, 26.320772], [7.020897, 0.0, 17.866173], [5.774234, 0.0, 23.529594], [13.003539, 1.5195, 17.798994], [11.756876, 1.5195, 23.462415], [9.603955, 0.0, 15.478303], [8.357292, 0.0, 21.141724], [7.110629, 0.0, 26.805145], [3.621314, 1.5195, 15.545482], [14.628651, 1.5195, 21.208903], [13.381988, 1.5195, 26.872324]]}, "structure_after_relaxing_A": {"symbols": ["O", "O", "O", "O", "O", "O", "O", "O", "O", "O", "O", "O", "O", "O", "O", "O", "O", "O", "O", "O", "O", "O", "O", "O", "O", "O", "O", "O", "O", "O", "In", "In", "In", "Al", "Al", "Al", "Al", "Al", "Al", "Al", "Al", "Al", "Al", "Al", "Al", "Al", "Al", "Al", "Ga", "Ga", "O", "O", "O", "O", "O", "O", "O", "O", "O", "O", "O", "O", "O", "O", "O", "O", "O", "O", "O", "O", "O", "O", "O", "O", "O", "O", "O", "O", "O", "O", "In", "In", "Al", "Al", "In", "In", "In", "Al", "Al", "Al", "Al", "Al", "Al", "Al", "Al", "Al", "Al", "Al", "Al", "Al"], "cell": [[12.254, 0.0, 0.0], [0.0, 3.039, 0.0], [5.8191, 0.0, 27.99908]], "positions": [[1.720079, 0.0, 0.570469], [12.705201, 0.0, 6.155673], [11.331326, -0.0, 11.669764], [8.084992, 1.5195, 0.452677], [6.709262, 1.5195, 5.98299], [5.336457, 1.5195, 11.554438], [5.534336, -0.0, 1.368738], [4.166824, 0.0, 6.853917], [2.855401, -0.0, 12.426125], [11.883196, 1.5195, 1.449305], [10.578644, 1.5195, 7.005366], [9.198541, 1.5195, 12.508229], [9.758811, 0.0, 2.514256], [8.419844, 0.0, 8.048287], [7.091703, -0.0, 13.601603], [3.302363, 1.5195, 2.359643], [1.995299, 1.5195, 7.878214], [12.916197, 1.5195, 13.263114], [1.340294, 0.0, 3.138633], [12.279274, 0.0, 8.688052], [7.612541, 1.5195, 3.301486], [6.281332, 1.5195, 8.833034], [5.044695, -0.0, 4.004028], [3.72769, 0.0, 9.531193], [11.421745, 1.5195, 4.1787], [10.093671, 1.5195, 9.708148], [9.298006, 0.0, 5.017751], [7.945801, -0.0, 10.542778], [2.930978, 1.5195, 4.856803], [13.87582, 1.5195, 10.37713], [7.675857, 0.0, 1.77784], [6.311972, 0.0, 7.31034], [4.999073, -0.0, 12.904468], [1.476006, 1.5195, 1.701505], [12.422428, 1.5195, 7.282648], [11.025402, 1.5195, 12.777697], [3.152941, -0.0, 3.73552], [14.10352, 0.0, 9.266531], [9.561636, 1.5195, 3.903493], [8.226912, 1.5195, 9.438893], [10.994905, 0.0, 1.181553], [9.679955, 0.0, 6.749344], [8.317008, -0.0, 12.277252], [4.626269, 1.5195, 1.160019], [3.270176, 1.5195, 6.591543], [14.251852, 1.5195, 12.081011], [12.309614, 0.0, 4.427047], [10.971853, 0.0, 9.947384], [6.043674, 1.5195, 4.31571], [4.723648, 1.5195, 9.860976], [10.006434, -0.0, 17.236261], [8.749245, 0.0, 22.884434], [4.124031, 1.5195, 17.20621], [15.112965, 1.5195, 22.8614], [13.868681, 0.0, 18.118059], [12.628469, 0.0, 23.767389], [7.898646, 1.5195, 18.101715], [6.651864, 1.5195, 23.763857], [5.83168, 0.0, 19.239956], [16.847304, 0.0, 24.905673], [11.620504, 1.5195, 18.90826], [10.378183, 1.5195, 24.582761], [10.832598, -0.0, 14.161714], [9.546509, 0.0, 19.767941], [8.297216, 0.0, 25.427418], [5.026329, 1.5195, 14.443187], [16.011685, 1.5195, 20.099636], [14.774313, 1.5195, 25.745437], [15.051376, 0.0, 15.227886], [13.763508, 0.0, 20.889837], [12.503792, 0.0, 26.518934], [8.740428, 1.5195, 15.263511], [7.479543, 1.5195, 20.906181], [6.252564, 1.5195, 26.585834], [6.632402, -0.0, 16.13382], [5.382281, 0.0, 21.786884], [16.41903, 0.0, 27.445177], [12.547127, 1.5195, 16.148729], [11.272561, 1.5195, 21.809918], [9.955326, 1.5195, 27.492187], [16.009083, 0.0, 18.552949], [14.767161, 0.0, 24.20952], [9.731195, 1.5195, 18.350546], [8.487673, 1.5195, 24.018369], [12.927587, 0.0, 14.804047], [11.623106, 0.0, 20.454948], [10.358955, -0.0, 26.143941], [6.905934, 1.5195, 15.010874], [5.646994, 1.5195, 20.657351], [16.67251, 1.5195, 26.314143], [7.020765, -0.0, 17.875073], [5.774234, 0.0, 23.529594], [13.004951, 1.5195, 17.805942], [11.756876, 1.5195, 23.462415], [9.62039, -0.0, 15.50431], [8.357292, 0.0, 21.141724], [7.132369, -0.0, 26.821452], [3.651367, 1.5195, 15.554543], [14.628651, 1.5195, 21.208903], [13.371845, 1.5195, 26.823159]]}}, "run_times": ["r²SCAN relaxation of a strained layer in the DFT code, 2 runs (20 atoms): 19 to 46 s each on 16 vCPUs (AMD EPYC).", "r²SCAN bands and permittivity of a strained layer in the DFT code, 2 runs (20 atoms): 83 to 144 s each on 16 vCPUs (Intel Xeon).", "r²SCAN, HSE06, dielectric-dependent hybrid and spin–orbit levels of a strained layer in the DFT code, 2 runs (20 atoms): 45 to 126 s each on 16 vCPUs (AMD EPYC, Intel Xeon).", "r²SCAN relaxation of the superlattice (100 atoms): 87 s on 16 vCPUs (AMD EPYC)."]}